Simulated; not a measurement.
{"formula": "SrCa2Sc6O12", "space_group": "P-3", "property": "relaxed structure and formation energy", "method": {"name": "r²SCAN", "program": "dft", "known_error": "On oxides and halides in our tests, it missed measured formation enthalpies by 0.07 eV per atom and volumes by 1% on average. Its competing phases and elements may have used any of our builds. Put on one zero, their energies agreed within 0.13 meV per atom in nine of ten, but about one magnetic run in fifty ended in another state."}, "notes": ["A learned potential took the relaxation's first steps, and DFT finished it. No distortion of lower symmetry was looked for, except any that an order of spins or orbitals brings, so the crystal may be unstable against one.", "The hull is built from a list of measured and predicted phases of these elements, in the same method. Most of those were relaxed by a learned potential and then loosely by DFT, which in a few left the potential's cell as it was.", "In our tests the cohesive energies of 22 transition metals missed by 0.4 eV per atom on average, and a compound carries its elements' errors in proportion.", "A label such as O1 counts that element's sites, in the structure's order.", "Our list of phases has no other structure of this formula, so none was compared.", "The relaxed crystal is itself among the listed phases, one from the Materials Project.", "The gap in r²SCAN is typically 20 to 30% too narrow, by our tests."], "values": {"formation_energy_eV_per_atom": -3.646, "energy_above_hull_meV_per_atom": 30, "cohesive_energy_eV_per_atom": 6.7, "band_gap_eV": 3.52, "gap_is_direct": true, "least_direct_gap_eV": 3.52, "density_g_per_cm3": 4.11, "volume_Å3_per_atom": 12.11, "magnetic_order": "none", "dimensions_of_bonding": 3, "is_polar": false, "nearest_neighbours_Å": {"Sc–O": 2.09, "Ca–O": 2.36, "Sr–O": 2.64}, "neighbours": {"Sr": "6 O at 2.64 Å [6 more O at 3.47 Å]", "Ca": "9 O (3 at 2.36, 3 at 2.37 and 3 at 3.10 Å)", "Sc": "6 O at 2.09 to 2.20 Å [ScO₆ octahedron, angles 79 to 102°]", "O1": "3 Sc (2 at 2.09 and 1 at 2.11 Å), 1 Sr at 2.64 Å and 1 Ca at 3.10 Å", "O2": "3 Sc (1 at 2.12, 1 at 2.17 and 1 at 2.20 Å) and 2 Ca at 2.36 and 2.37 Å"}, "shortest_distances_of_other_pairs_Å": {"Ca–Sc": 3.12, "Sr–Sr": 3.16, "Ca–Ca": 3.16, "Sc–Sc": 3.16, "Sr–Sc": 3.46}, "lowest_mixture_of_other_formulas": [{"formula": "CaSc2O4", "space_group": "Pnma", "share_of_atoms": 0.667, "formation_energy_eV_per_atom": -3.692, "structure_is_from": "the Materials Project"}, {"formula": "SrSc2O4", "space_group": "Pnma", "share_of_atoms": 0.333, "formation_energy_eV_per_atom": -3.647, "structure_is_from": "the Materials Project"}], "energy_above_that_mixture_meV_per_atom": 30}, "structure": {"cell": {"a": 9.632, "c": 3.164}, "sites": [["Sr", "1a", 0, 0, 0], ["Ca", "2d", "1/3", "2/3", 0.2483], ["Sc", "6g", 0.002, 0.3501, 0.2552], ["O", "6g", 0.1078, 0.8099, 0.2467], ["O", "6g", 0.1275, 0.525, 0.7498]], "relaxed_in": "r²SCAN", "before_relaxation": {"source": "a calculated one from the Materials Project", "space_group": "P-3", "cell": {"a": 9.709, "c": 3.192}, "sites": [["Sr", "1a", 0, 0, 0], ["Ca", "2d", "1/3", "2/3", 0.249], ["Sc", "6g", 0.0018, 0.3502, 0.2552], ["O", "6g", 0.1073, 0.8089, 0.2464], ["O", "6g", 0.1277, 0.5255, 0.7499]]}}, "notes_on_the_results": {"notes": ["Through its 6 O, Sr shares edges with 6 Sc, and corners with 6 Ca and 6 Sc. Through its 9 O, Ca shares faces with 2 Ca and 3 Sc, edges with 6 Sc, and corners with 3 Sr and 6 Sc. Through its 6 O, Sc shares a face with 1 Ca, edges with 1 Sr, 2 Ca and 4 Sc, and corners with 1 Sr, 2 Ca and 4 Sc (Sc–O–Sc 124 to 125°).", "The formation energy is relative to fcc Sr (ferromagnetic in r²SCAN, unlike the real metal; the moments lower that metal by about 8 meV per Sr atom), fcc Ca, hcp Sc (ferromagnetic in r²SCAN, unlike the real metal; the moments lower that metal by about 40 meV per Sc atom) and O₂ molecules.", "No moments survive from a start with parallel spins.", "The band gap is direct, at Γ."]}, "run_times": {"relaxation_and_ground_state": ["The learned potential PET-MAD, first guess at the structure, which DFT may not use (21 atoms): 8 s on 4 vCPUs (AMD EPYC).", "r²SCAN single point (21 atoms, 45 k-points, spin-polarised): 13 s on 4 vCPUs (AMD EPYC).", "r²SCAN single point (21 atoms, 192 k-points): 8 s on 16 vCPUs (AMD EPYC).", "r²SCAN relaxation (21 atoms, 45 k-points, 4 steps): 11 s on 16 vCPUs (AMD EPYC).", "r²SCAN single point with band energies (21 atoms, 45 k-points, bands at 58 k-points): 14 s on 16 vCPUs (AMD EPYC).", "r²SCAN single point with band energies (21 atoms, 45 k-points, bands at 10 k-points): 10 s on 4 vCPUs (AMD EPYC).", "Together these used 11 vCPU-minutes."]}}